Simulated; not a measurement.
{"formula": "CoF3", "space_group": "P3_121", "property": "refractive index and optical absorption", "method": {"name": "r²SCAN+U by independent particles, moved to HSE06's gap, without excitons, local fields, phonons or spin–orbit coupling", "program": "dft", "known_error": "We have no test on magnets, and in our tests on 54 other crystals with direct gaps over 1.2 eV, it missed the refractive index measured below the gap by 3% on average."}, "notes": ["Those differ slightly, which adds to the error of any difference between the runs, and can by itself fail a check.", "In a magnet one shift for all transitions is crude, and those within an ion's own shell, which colour many such crystals, are missing.", "The onsets share the error of HSE06's gap. In our tests on 44 magnetic insulators of 3d metals, HSE06 missed the measured gap, mostly an edge of absorption, by 0.7 eV on average, and was usually too wide.", "The remaining notes are on the crystal's structure and ground state.", "In our tests on five chlorides and bromides, the gap in r²SCAN with a U was up to 1.5 eV too narrow. We have tested no fluoride, whose gap may be several eV too narrow.", "r²SCAN+U can choose the wrong magnetic order, or give one to a crystal that really has none.", "With a U, an order of the d orbitals can distort a crystal far more than it really does."], "values": {"refractive_index_at_long_wavelengths": 1.63, "electronic_permittivity": 2.64, "refractive_index_at_589_nm": 1.67, "refractive_index_at_589_nm_by_polarisation": {"across c": 1.66, "along c": 1.68}, "birefringence_at_long_wavelengths": 0.015, "birefringence_at_589_nm": 0.017, "abbe_number": 20, "onset_of_direct_absorption_at_1_per_μm_eV": 4.32, "onset_above_band_gap_eV": 0.04, "onset_of_direct_absorption_at_10_per_μm_eV": 4.72, "direct_absorption_at_589_nm_per_μm": 0, "efficiency_of_an_ideal_solar_cell_0.5_μm_thick_by_direct_absorption_percent": 0.0}, "measured": ["Measured on CoF3 (R-3c): refractive index 1.726 (at 589 nm, along c).", "Measured on CoF3 (R-3c): refractive index 1.703 (at 589 nm, in the basal plane).", "Measured on CoF3 (R-3c): refractive index 1.703 (at 589 nm, middle principal value)."], "structure": {"cell": {"a": 5.385, "c": 6.581}, "sites": [["Co", "3a", 0.3349, 0, "1/3"], ["F", "3b", 0.8188, 0, "5/6"], ["F", "6c", 0.1913, 0.6927, 0.5078]], "relaxed_in": "r²SCAN+U (U = 2.3 eV on Co)", "starting_structure": "a calculated one from the Open Quantum Materials Database"}, "ground_state": {"method": "r²SCAN+U", "program": "dft", "energy_above_hull_meV_per_atom": 15, "magnetic_order": "antiferromagnetic"}, "notes_on_the_results": {"notes": ["Every transition is moved up by 1.62 eV, which makes the least direct gap 4.30 eV, as in HSE06. The band gap in HSE06 is 4.28 eV, and without phonons nothing is absorbed between the two.", "The transition across r²SCAN+U's least direct gap is weak: its Kane energy 2|p|²/m is 0.02 eV, as a mean over polarisations (0.01 across c and 0.05 along c). Several states lie at each end, and the Kane energy is summed over those at one end. No transition at that point up to 3.0 eV higher has a mean Kane energy of 1 eV.", "The polarisations' onsets lie close together: their spread, from where one reaches 1 per μm to where all do, is 0.01 eV.", "Up to 11 eV, the mean ε₂, smoothed by 0.1 eV, has peaks of 6.1 at 5.6 eV, 2.9 at 6.9 eV, 0.93 at 8.4 eV and 0.66 at 10.2 eV.", "The mean indices, the absorption, its onsets and the efficiency are from n and k averaged over the three principal polarisations, whose permittivities are the eigenvalues of the complex tensor. The electronic permittivity is the mean of those eigenvalues in the static limit, and so needn't be the mean index squared.", "The remaining notes are on the crystal's structure and ground state.", "The crystal's relaxation began in space group P3 with 12 atoms in the primitive cell, and ended within 0.03 Å of the higher symmetry of space group P3_121.", "The crystal lies 15 meV per atom above another structure of this formula, in space group C2/c."]}, "run_times": {"this_property": ["HSE06 single point with band energies (24 atoms, 30 k-points, bands at 4 k-points, spin-polarised): 1.9 min on 16 vCPUs (Intel Xeon).", "PBEsol+U single point (24 atoms, 9 k-points, spin-polarised): 26 s on 4 vCPUs (Intel Xeon).", "PBEsol+U single point (24 atoms, 9 k-points, spin-polarised): 5 s on 16 vCPUs (Intel Xeon).", "PBEsol+U search for the lowest filling of the orbitals (24 atoms, 9 k-points, spin-polarised, light settings): 2.0 min on 4 vCPUs (Intel Xeon).", "HSE06 single point with band energies (24 atoms, 30 k-points, bands at 4 k-points, spin-polarised): 34 min on 16 vCPUs (Intel Xeon).", "r²SCAN+U single point with independent-particle optics, 2 runs (24 atoms, 120 k-points, spin-polarised): 2.9 min (1 k-point for the optics, 68 empty bands) and 34 min (102 empty bands, k·p interpolation between the k-points) on 16 vCPUs (Intel Xeon).", "Together these used 20 vCPU-hours."]}}